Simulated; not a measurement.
{"formula": "Cs2CuNbSe4", "space_group": "Fddd", "property": "an insulator's optical gap, which is its quasiparticle gap less the exciton's binding", "method": {"name": "G₀W₀ with the Bethe–Salpeter equation, starting from the crystal as relaxed in r²SCAN+rVV10", "program": "dft", "as_run": ["Optical gap by G₀W₀ and the Bethe–Salpeter equation, in the DFT code, from r²SCAN's states on its structure from r²SCAN+rVV10. Spin–orbit coupling, phonons and the ions' screening are left out."], "by_quantity": ["optical gap: G₀W₀ and the Bethe–Salpeter equation, for the lowest exciton, which may be dark or indirect; estimated for the indirect exciton, with the direct one at 2.42 eV"], "in_general": "The lowest singlet exciton's binding energy is taken off G₀W₀'s gap from r²SCAN. Spin–orbit coupling, phonons and the ions' screening are left out. The result missed 45 measured optical gaps above 3 eV by 0.4 eV on average, against HSE06's 0.8. It averaged 0.3 eV too low above 5 eV. Those tests extrapolated the basis, where this calculation takes the DFT code's correction for it, and their errors needn't hold where compact d or f levels form a band edge. The DFT code calculates the quasiparticle levels and solves the equation. Our own scripts extrapolate both in k-points, apply the DFT code's correction for the incomplete basis, subtract the binding from the gap, and use the Wannier–Mott formula for an exciton that is too wide.", "caveats": ["No parameter was fitted to measurement, but r²SCAN is G₀W₀'s usual start here because it came nearest to measured gaps in tests, which may have included this crystal."]}, "notes": ["Optical gap by G₀W₀ and the Bethe–Salpeter equation, in the DFT code, from r²SCAN's states on its structure from r²SCAN+rVV10. Spin–orbit coupling, phonons and the ions' screening are left out."], "caution": "Some of these results are doubtful; see the notes after them.", "structure": {"origin_choice": 2, "cell": {"a": 5.773, "b": 14.454, "c": 25.259}, "sites": [["Cs", "16g", 0.125, 0.125, 0.4461], ["Cu", "8a", 0.125, 0.125, 0.125], ["Nb", "8b", 0.125, 0.125, 0.625], ["Se", "32h", 0.1219, 0.2796, 0.9295]], "relaxed_in": "r²SCAN+rVV10", "starting_structure": "a measured one from the Crystallography Open Database"}, "values": {"optical_gap_by_G₀W₀_and_the_Bethe–Salpeter_equation_in_eV": "2.05 (estimated for the indirect exciton, with the direct one at 2.42 eV)", "energy_of_the_lowest_direct_exciton_by_G₀W₀_and_the_Bethe–Salpeter_equation_in_eV": 2.42, "excess_of_the_least_direct_gap_over_the_band_gap_by_G₀W₀_before_the_exciton_in_eV": 0.37, "binding_energy_of_the_exciton_that_the_optical_gap_counts_in_eV": 0.94, "band_gap_by_G₀W₀_before_the_exciton_in_eV": 2.99, "is_found_to_have_a_dark_or_weak_lowest_exciton_with_no_bright_line_within_0.4_eV_(counted_as_no_if_its_brightness_isn't_calculated)": false}, "notes_on_the_results": {"notes": ["Band gap by G₀W₀: 2.99 eV, indirect, from a point near k = (0.57, 0.08, 0.08) to Γ. The least direct gap is 3.36 eV, at a point near k = (0.47, 0, 0). Here k is in the reciprocal axes of the conventional cell.", "On r²SCAN's bands, all moved by one shift, the equation binds the lowest singlet exciton by 1.03 eV below the least direct gap, with an electronic permittivity of 4.18 in the random-phase approximation, after numerical corrections to the 1.03 and 1.03 eV that meshes of 24 and 40 k-points give. On G₀W₀'s own levels, by a run on a coarse mesh, that becomes 0.94 eV.", "The lowest singlet is dark, with an oscillator strength under 0.0001 per nm³. It sets the optical gap all the same, since it can still absorb a little, by itself or with a phonon. The first bright line lies about 276 meV above it.", "Optical gap: 2.05 eV, with a numerical error of about 0.25 eV. That error's share from the basis isn't measured for this crystal, but is taken as 40% of G₀W₀'s correction for it, and at least 0.25 eV. The optical gap is an estimate of the indirect exciton's energy. Only the direct exciton is calculated, which lies at 2.42 eV, and the indirect one is taken to be bound as strongly. A compact exciton gains less from an indirect gap, so the real edge may lie somewhat higher. Light makes an indirect exciton only with a phonon, so absorption begins weakly.", "The compact d levels of Cu converge very slowly with the basis in GW, so where they form a band edge, the gap rests on the DFT code's correction for that basis, and may be off by a few tenths of an eV."], "on_the_method": {"caveats": ["The optical gap is an estimate of the indirect exciton's energy.", "The compact d levels of Cu converge very slowly with the basis in GW, so where they form a band edge, the gap rests on the DFT code's correction for that basis, and may be off by a few tenths of an eV."], "uncertainty_of_the_calculation": {"optical gap": "0.25 eV"}}}, "run_times": {"this_calculation": ["G₀W₀@r²SCAN quasiparticle energies with their ground state (16 atoms, 5 k-points, 1,310 bands, 100 eV screening cutoff): 60 s on 4 vCPUs (AMD EPYC).", "G₀W₀@r²SCAN quasiparticle energies with their ground state (16 atoms, 15 k-points, 1,310 bands, 100 eV screening cutoff): 51 s on 16 vCPUs (AMD EPYC).", "G₀W₀@r²SCAN quasiparticle energies without the basis correction, with their ground state (16 atoms, 15 k-points, 1,310 bands, 100 eV screening cutoff): 1.7 min on 16 vCPUs (Intel Xeon).", "G₀W₀@r²SCAN quasiparticle energies with the basis correction, with their ground state (16 atoms, 15 k-points, 768 bands, 100 eV screening cutoff): 81 s on 16 vCPUs (Intel Xeon).", "r²SCAN+rVV10 single point with band energies (16 atoms, 20 k-points, bands at 4 k-points): 11 s on 4 vCPUs (AMD EPYC).", "r²SCAN single point, 2 runs (16 atoms): 13 s (20 k-points) and 23 s (80 k-points) on 4 vCPUs (AMD EPYC).", "r²SCAN single point with band energies, 5 runs (16 atoms): from 7 s (20 k-points, bands at 27 k-points) to 39 s (80 k-points, bands at 53 k-points) on 16 vCPUs, summing to 93 s.", "r²SCAN single point with band energies (16 atoms, 80 k-points, bands at 1 k-point): 19 s on 4 vCPUs (AMD EPYC).", "r²SCAN DFPT permittivity and Born charges with their ground state (16 atoms, 48 k-points, 320-point k-mesh for the field's response in a reduced basis): 23 min on 16 vCPUs (Intel Xeon).", "BSE@r²SCAN singlet and triplet excitons with their ground state and RPA screening, 4 runs (16 atoms, 34 valence and 12 conduction bands, 423 empty bands in the screening, 50 eV screening cutoff): from 80 s (15 k-points) to 11 min (40 k-points) on 16 vCPUs, summing to 19 min.", "BSE@r²SCAN singlet and triplet excitons with their ground state and RPA screening (16 atoms, 15 k-points, 46 valence and 47 conduction bands, 1,381 empty bands in the screening, 110 eV screening cutoff): 3.7 min on 32 vCPUs (AMD EPYC).", "BSE@G₀W₀@r²SCAN singlet exciton with its quasiparticle energies and ground state (16 atoms, 24 k-points, 34 valence and 12 conduction bands, 1,196 empty bands in the screening, 100 eV screening cutoff): 75 min on 16 vCPUs (Intel Xeon).", "Together these used 35 vCPU-hours."]}}